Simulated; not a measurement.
{"formula": "K2PtCl3F", "space_group": "Amm2", "property": "spin–orbit splittings at the band edges", "method": {"name": "r²SCAN with spin–orbit coupling", "program": "dft", "known_error": "In our tests on 11 semiconductors with no atom heavier than tellurium, r²SCAN's split-off energies were typically 5% under the measured ones (in Carrier and Wei, arXiv:cond-mat/0403409), while its gaps are usually too narrow, and its spin splittings have had only one test against measurement (Sakano et al., arXiv:1205.3005)."}, "notes": ["The bands, and so the gap, were made self-consistent with spin–orbit coupling, with no atom moved.", "Coordinates of k are in the reciprocal axes of the conventional cell.", "The remaining notes are on the crystal's structure and ground state.", "In our tests on compounds of Rh, Ir, Pd, Pt or Au with oxygen or a halogen, the gap in r²SCAN+rVV10 was typically 30 to 50% narrower than HSE06's, which may itself be too wide.", "With spin–orbit coupling a gap in r²SCAN+rVV10 is usually too narrow, so it needn't be nearer the real one than the gap without."], "caution": "Some of these results are doubtful; see the notes after them.", "values": {"r²SCAN_gap_without_the_coupling_eV": 2.01, "r²SCAN_gap_with_the_coupling_eV": 1.82, "valence_top_at": "near k = (0.5, 0.67, 0)", "conduction_bottom_at": "zone-boundary point k = (0, 0, 1)", "valence_spin_splitting_meV": 19, "conduction_spin_splitting_meV": 0, "conduction_spin_splitting_coefficient_α_eV_Å": 0.06}, "structure": {"cell": {"a": 3.859, "b": 8.702, "c": 10.163}, "sites": [["K", "4d", 0, 0.2164, 0], ["Pt", "2b", 0.5, 0, 0.2487], ["Cl", "2b", 0.5, 0, 0.4712], ["Cl", "4e", 0.5, 0.2347, 0.7469], ["F", "2b", 0.5, 0, 0.0474]], "relaxed_in": "r²SCAN+rVV10", "starting_structure": "a calculated one, made by putting other elements into a structure from the Materials Project or the Crystallography Open Database and relaxing it with the learned potential PET-OMat"}, "ground_state": {"method": "r²SCAN+rVV10", "program": "dft", "energy_above_hull_meV_per_atom": 34, "magnetic_order": "none"}, "notes_on_the_results": {"notes": ["r²SCAN's gap with the coupling, 1.82 eV, is well under HSE06's with spin–orbit coupling, 3.08, which can make the spin splittings many times too large.", "Without the coupling, the valence edge at the zone-boundary point k = (0.5, 0.5, 0.5) has three levels within 562 meV. With it, the second pair of levels there lies 439 meV lower than the first, and the third 1.08 eV lower. The closest fit to one threefold level has a split-off energy of 758 meV. That doesn't count as a value, since levels so far apart may be unrelated, and fit by chance.", "Without the coupling, the conduction edge isn't a threefold level that lies clear of the other bands, so it gets no split-off energy.", "Spins at the valence edge: the band's two branches lie 19 meV apart, with their spins along [1 0 0]. The edge is a valley away from the k-points at which time reversal makes them meet, so it has no linear coefficient. Of such points the band comes nearest to the edge at the zone-boundary point k = (0.5, 0.5, 0.5), 6.6 meV lower, near which its branches part by 2αk, with α of 0.13 eV Å along [1 0 0], 0.05 roughly along [0 0 1], and next to nothing at right angles to both.", "Spins at the conduction edge: the band's two branches lie within 1 meV of each other. Near the zone-boundary point k = (0, 0, 1) they part by 2αk, with a linear coefficient α of 0.06 eV Å along [0 1 0], under 0.05 along [1 0 0], and next to nothing at right angles to both. The spins circle round the point at right angles to k, in Rashba's pattern. Their component along any one axis makes up at most 84% of their squared length, with each direction of k weighted by its splitting squared. Rashba's pattern makes up 86% of the spins' squared length, with the same weights."]}, "run_times": {"this_property": ["r²SCAN single point, 2 runs (7 atoms): 4 s (54 k-points) and 8 s (240 k-points) on 4 vCPUs (AMD EPYC).", "r²SCAN single point with band energies, 2 runs (7 atoms, 54 k-points): 10 s (bands at 73 k-points) and 10 s (bands at 16 k-points) on 4 vCPUs.", "r²SCAN+SOC single point with band energies (7 atoms, 54 k-points, with a search for the band edges over many further k-points): 23 s on 16 vCPUs (Intel Xeon).", "Together these used 8.3 vCPU-minutes."]}}